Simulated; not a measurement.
{"formula": "Cd4ZnS5", "space_group": "R3m", "property": "infrared spectrum", "method": {"name": "r²SCAN, from the harmonic vibrations at Γ and the Born charges", "program": "dft", "known_error": "In our tests of r²SCAN on 200 measured infrared and Raman lines of 41 crystals, half of the frequencies were within 1.6% and nine in ten within 7%, soft ones worst, but no intensity was compared with a measurement."}, "notes": ["By symmetry, the optical modes are 9A1 + 9E, seen in both Raman and infrared spectra.", "Only a few kinds of bond are examined in naming a mode's motion, so it may also stretch others.", "The lines are at their harmonic, transverse frequencies. Stability away from Γ wasn't calculated. Intensities are areas, averaged over directions and for a mole of the formula as it's written. A relative one has the largest as 100. Brackets give the direction of the field that is absorbed. Only the main shares of the kinetic energy are given.", "The remaining notes are on the crystal's structure and ground state.", "The gap in r²SCAN is typically 20 to 30% too narrow, by our tests."], "caution": "Some of these results are doubtful; see the notes after them.", "structure": {"cell": {"a": 4.078, "c": 50.371}, "sites": [["Cd", "3a", 0, 0, 0], ["Cd", "3a", 0, 0, 0.1963], ["Cd", "3a", 0, 0, 0.4019], ["Cd", "3a", 0, 0, 0.5981], ["Zn", "3a", 0, 0, 0.7988], ["S", "3a", 0, 0, 0.0503], ["S", "3a", 0, 0, 0.2465], ["S", "3a", 0, 0, 0.4524], ["S", "3a", 0, 0, 0.6484], ["S", "3a", 0, 0, 0.8449]], "relaxed_in": "r²SCAN", "starting_structure": "a calculated one from the Alexandria database"}, "values": {"infrared_active_lines": 18, "strongest_line_cm-1": 238, "its_intensity_km_per_mol": 996, "total_intensity_km_per_mol": 2830, "highest_polar_longitudinal_frequency_cm-1": 330, "lines": [{"frequency_cm-1": 30, "symmetry": "E (⊥ c)", "relative_intensity": 0, "raman_active": true, "kinetic_energy": "Cd 68%, S 21%"}, {"frequency_cm-1": 31, "symmetry": "E (⊥ c)", "relative_intensity": 0, "raman_active": true, "kinetic_energy": "Cd 80%, S 19%"}, {"frequency_cm-1": 39, "symmetry": "E (⊥ c)", "relative_intensity": 0, "raman_active": true, "kinetic_energy": "Cd 81%, S 17%"}, {"frequency_cm-1": 54, "symmetry": "E (⊥ c)", "relative_intensity": 0, "raman_active": true, "kinetic_energy": "Zn 51%, Cd 28%, S 21%"}, {"frequency_cm-1": 86, "symmetry": "A1 (∥ c)", "relative_intensity": 0, "raman_active": true, "kinetic_energy": "Cd 84%, S 16%"}, {"frequency_cm-1": 92, "symmetry": "A1 (∥ c)", "relative_intensity": 0, "raman_active": true, "kinetic_energy": "Cd 62%, Zn 19%, S 19%"}, {"frequency_cm-1": 136, "symmetry": "A1 (∥ c)", "relative_intensity": 0, "raman_active": true, "kinetic_energy": "Cd 96%"}, {"frequency_cm-1": 151, "symmetry": "A1 (∥ c)", "relative_intensity": 0, "raman_active": true, "kinetic_energy": "Zn 47%, Cd 43%"}, {"frequency_cm-1": 207, "symmetry": "E (⊥ c)", "relative_intensity": 74, "raman_active": true, "kinetic_energy": "S 72%, Zn 26%", "motion": "stretches Zn–S"}, {"frequency_cm-1": 238, "symmetry": "E (⊥ c)", "relative_intensity": 100, "raman_active": true, "kinetic_energy": "S 79%, Cd 21%"}, {"frequency_cm-1": 243, "symmetry": "A1 (∥ c)", "relative_intensity": 93, "raman_active": true, "kinetic_energy": "S 76%, Cd 17%"}, {"frequency_cm-1": 244, "symmetry": "E (⊥ c)", "relative_intensity": 1, "raman_active": true, "kinetic_energy": "S 81%, Cd 19%"}, {"frequency_cm-1": 250, "symmetry": "E (⊥ c)", "relative_intensity": 4, "raman_active": true, "kinetic_energy": "S 83%, Cd 17%"}, {"frequency_cm-1": 257, "symmetry": "E (⊥ c)", "relative_intensity": 10, "raman_active": true, "kinetic_energy": "S 83%, Cd 17%"}, {"frequency_cm-1": 301, "symmetry": "A1 (∥ c)", "relative_intensity": 0, "raman_active": true, "kinetic_energy": "S 88%"}, {"frequency_cm-1": 304, "symmetry": "A1 (∥ c)", "relative_intensity": 0, "raman_active": true, "kinetic_energy": "S 93%"}, {"frequency_cm-1": 304, "symmetry": "A1 (∥ c)", "relative_intensity": 0, "raman_active": true, "kinetic_energy": "S 88%"}, {"frequency_cm-1": 326, "symmetry": "A1 (∥ c)", "relative_intensity": 2, "raman_active": true, "kinetic_energy": "S 83%", "motion": "stretches Zn–S"}]}, "ground_state": {"method": "r²SCAN", "program": "dft", "energy_above_hull_meV_per_atom": 24, "magnetic_order": "none"}, "notes_on_the_results": {"notes": ["The second strongest line, at 243 cm⁻¹, is 93% as strong as the strongest, so a small error could make them change places.", "The Born charges, as means over directions and each element's atoms, are 2.17 for Cd, 2.15 for Zn and −2.16 for S."]}, "run_times": {"this_property": ["r²SCAN DFPT Γ-point phonons, permittivity and Born charges with their ground state (10 atoms, 100 k-points, further k-points of its own for the field's response): 55 s on 16 vCPUs (AMD EPYC)."]}}